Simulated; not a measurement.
{"formula": "Pd2Cu3Zn4", "space_group": "C2/m", "property": "plasma frequency and Fermi velocity", "method": {"name": "r²SCAN", "program": "The DFT code and BoltzTraP2 26.3.1", "known_error": "In our tests on 28 metals, its plasma frequencies missed the measured ones by 13% in the median and were mostly too high, most of all in the magnets Fe and FeSn, at 1.7 and 2.6 times the measured."}, "notes": ["BoltzTraP2 interpolated the bands from 3924 irreducible k-points. The sums over the Fermi surface are at 300 K, without spin–orbit coupling. The plasma frequency is Drude's, unscreened. All electrons are taken to have one mean free path λ, which isn't calculated. Correlations that make electrons heavier are left out."], "structure": {"cell": {"a": 8.05, "b": 3.827, "c": 7.907, "beta": 104.58}, "sites": [["Pd", "4i", 0.3322, 0, 0.7813], ["Cu", "2a", 0, 0, 0], ["Cu", "4i", 0.3367, 0, 0.4419], ["Zn", "4i", 0.0098, 0, 0.341], ["Zn", "4i", 0.3357, 0, 0.1132]], "relaxed_in": "r²SCAN", "starting_structure": "a calculated one from the Alexandria database"}, "values": {"plasma_frequency_eV": 7.5, "rms_fermi_velocity_1e5_m_per_s": 10.5, "resistivity_times_mean_free_path_1e-16_ohm_m2": 9.55, "lowest_plasma_frequency_eV": 6.54, "highest_plasma_frequency_eV": 8.39, "resistivity_times_mean_free_path_along_best_axis_1e-16_ohm_m2": 7.85, "resistivity_times_mean_free_path_along_worst_axis_1e-16_ohm_m2": 11.8}, "ground_state": {"method": "r²SCAN", "program": "dft", "energy_above_hull_meV_per_atom": 26, "magnetic_order": "none"}, "notes_on_the_results": {"notes": ["The plasma frequency is 8.39 eV at 10° from a, 7.47 along b and 6.54 at 10° from the normal to the ab plane, with a root mean square of 7.50. On their own k-mesh, these sums have 0.26 states per eV and atom at the Fermi level.", "The resistivity times λ is 7.85 × 10⁻¹⁶ Ω m² at 15° from a, 9.78 along b and 11.8 at 15° from the normal to the ab plane, with a harmonic mean of 9.55."]}, "run_times": {"this_property": ["r²SCAN single point with band energies, 10 runs (9 atoms, 384 k-points): from 12 s (bands at 320 k-points) to 23 s (bands at 1,214 k-points) on 16 vCPUs (AMD EPYC), summing to 2.9 min.", "BoltzTraP2, band interpolation and Boltzmann transport, 3 runs (9 atoms, 5 bands): from 10 s (164 irreducible k-points) to 15 s (1,214 irreducible k-points) on 4 vCPUs (AMD EPYC), summing to 35 s.", "BoltzTraP2, band interpolation and Boltzmann transport (9 atoms, 5 bands, 3,924 irreducible k-points): 33 s on 32 vCPUs (AMD EPYC).", "Together these used 67 vCPU-minutes."]}}